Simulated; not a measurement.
{"formula": "Ti6ZnSn", "space_group": "Pm-3", "property": "electron–phonon coupling and superconductivity", "method": {"name": "An attempt at harmonic phonons and their coupling to the electrons by linear response in r²SCAN, without spin–orbit coupling, and then at the isotropic Eliashberg equations, with an assumed μ* of 0.13, the conventional value (arXiv:cond-mat/9604124), which we take at the phonons' root mean square energy", "program": "dft", "known_error": "In our tests on 39 superconductors it gave 0.3 to 5.5 times the measured transition temperature, and typically 1.3 times, on 20 its λ was typically 1.5 times the value inferred from experiment, and a few metals that hardly superconduct, or don't, got transitions of up to 12 K."}, "notes": ["Spin fluctuations are left out, and if they are strong here they would lower the transition, or remove it."], "caution": "Some of these results are doubtful; see the notes after them.", "structure": {"cell": {"a": 5.149}, "sites": [["Ti", "6f", 0.244, 0, 0.5], ["Zn", "1a", 0, 0, 0], ["Sn", "1b", 0.5, 0.5, 0.5]], "relaxed_in": "r²SCAN", "starting_structure": "a calculated one from the Open Quantum Materials Database"}, "values": {"electron_phonon_coupling_lambda": null, "superconducting_temperature_K": null}, "ground_state": {"method": "r²SCAN", "program": "dft", "energy_above_hull_meV_per_atom": 35, "magnetic_order": "antiferromagnetic"}, "notes_on_the_results": {"notes": ["No value is given. The ground state has moments, which a run in PBEsol didn't keep, and this calculation is of the crystal without them.", "The run's numbers follow all the same. They may be far off.", "The DFT code relaxed the crystal again in r²SCAN, where its volume is 0.6% smaller. Linear response gave its harmonic phonons and their coupling to the electrons, on a mesh that stands for a supercell 15 Å wide. The electrons' smearing of 0.4 eV, with which the phonons were calculated, can hide a weak charge-density wave. For the sums over the Fermi surface, the phonons and their coupling were interpolated onto a much denser mesh.", "Coupling: λ = 0.61, with 0.97 states per eV per atom at r²SCAN's Fermi level. The density of states is averaged over much less than 0.1 eV, and a mean over that range differs from it. The phonons that couple have a logarithmic mean of 19.0 meV and a root mean square of 21.2 meV, so λ⟨ω²⟩ = 273 meV². That product goes inversely as the mass of the atoms that move, so it weighs light atoms most, and compares the strength of scattering only between crystals of like masses. The highest phonon is 41.2 meV.", "Phonons under 19.6 meV give half of λ. By wavevector, the 45% of the zone that couples most strongly gives half. The three lowest of the 24 branches give 20%. By the atoms that move, Ti gives 0.45, Zn gives 0.07 and Sn gives 0.08.", "Transition: the isotropic Eliashberg equations give 3.4 K with an assumed repulsion of μ* = 0.13 at the phonons' root mean square energy, 5.0 K with 0.10 and 2.2 K with 0.16. McMillan's formula gives 3.7 K, and Allen and Dynes's 3.8 K.", "The anisotropic equations, which let the gap vary over the Fermi surface as it can in a clean crystal, and follow the density of states away from the Fermi level, give 3.3 K. At a quarter of that temperature, the middle 90% of the states at the Fermi level have gaps of 0.40 to 0.58 meV, a spread of 34% of their mean.", "The coupling makes the electrons 1 + λ = 1.61 times as heavy, and with that their heat capacity over the temperature is γ = 29.37 mJ/(mol K²) per formula unit. The bands alone give a plasma energy of E = 2.9 eV and a Fermi speed of v = 0.23 × 10⁶ m/s, in the mean over directions. Without defects, the London penetration depth is then ħc√(1 + λ)/E = 88 nm. Mitrović's fit gives a superconducting gap of Δ = 0.526 meV for the isotropic transition, and so a coherence length of ħv/(πΔ(1 + λ)) = 57.8 nm.", "With an eighth of the points on the mesh for the Fermi surface, λ comes out within 1%, and the transition within 0.1 K. The full mesh's density of states is within 3% of the converged one. The phonons' own mesh wasn't refined. The phonons were calculated directly at none of the wavevectors that would double the primitive cell, so an instability there could be missed.", "The remaining notes are on the crystal's structure and ground state.", "DFT often gives a metal weak moments that the real one lacks, so this one's may not be real.", "In its magnetic order, a distortion strains the crystal by up to 0.3%, which is averaged out in the structure that is given."]}, "run_times": {"this_property": ["r²SCAN single point, 2 runs (8 atoms): 7 s (5×5×5 k-mesh) and 19 s (686 k-points) on 4 vCPUs (Intel Xeon).", "r²SCAN relaxation (8 atoms, 250 k-points, 5 steps): 24 s on 4 vCPUs (Intel Xeon).", "r²SCAN DFPT electron–phonon coupling with its ground state, Boltzmann resistivity and Eliashberg equations (8 atoms, 6×6×6 k-mesh, 3×3×3 q-mesh, 16×16×16 fine k- and q-mesh): 10 min on 60 vCPUs (Intel Xeon).", "Together these used 11 vCPU-hours."]}}